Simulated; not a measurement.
{"formula": "GaAlF6", "space_group": "R-3", "property": "point defect", "of": {"defect": "Ga vacancy"}, "method": {"name": "HSE06 supercell at one k-point, with the atoms held where r²SCAN left them after a search in PBEsol, and corrected for its size", "program": "VASP 6.6.1, with our DFT code for the band gap and the permittivities, and pydefect 0.10.1 for the correction", "known_error": "This sort of defect wasn't checked systematically, but donors' levels deeper than 0.1 eV were 0.3 eV from measured ones on average, and anion vacancies' 0.5 eV; it binds localised holes less deeply than our study in r²SCAN, by up to 2 eV in the widest gaps."}, "notes": ["Charges from +3 to −3 were calculated, in a supercell of 64 atoms whose images lie 9.8 Å apart. There, at one mean-value k-point, away from Γ, VASP relaxed 47 defect structures with PBEsol, and then, with r²SCAN, the best at each charge that the defect held. A relaxation stops, often at its first step in the second functional, once it is predicted to gain under 4 meV more in the first or 8 meV in the second, and that gain is counted. One that runs out of steps may have up to 50 meV left. The size correction (after Kumagai and Oba) uses a static permittivity of 5.2 to 5.7 by axis.", "The remaining notes are on the crystal's structure and ground state.", "The gap of a halide in r²SCAN is typically 25 to 35% too narrow, by our tests."], "caution": "Some of these results are doubtful; see the notes after them.", "values": {"stable_charges": null, "transition_levels": null}, "structure": {"cell": {"a": 4.903, "c": 12.792}, "sites": [["Ga", "3a", 0, 0, 0], ["Al", "3b", 0, 0, 0.5], ["F", "18f", 0.0082, 0.3986, 0.2481]], "relaxed_in": "r²SCAN", "starting_structure": "a calculated one from the Alexandria database"}, "ground_state": {"method": "r²SCAN", "program": "our DFT code", "energy_above_hull_meV_per_atom": 4, "magnetic_order": "none"}, "notes_on_the_results": {"notes": ["VASP then ran HSE06 on five of the defect's structures and on the perfect cell, with the atoms held. Those are the states that were stable in r²SCAN or might become so, and the hybrid hasn't tested any other charge. The valence-band top is the perfect cell's highest level, moved by r²SCAN's step from its k-point to the true top, and the gap of 8.9 eV is HSE06's by our DFT code.", "Its levels in HSE06 aren't settled, since not every run finished soundly.", "Counting from the valence-band top, the study from r²SCAN's energies, in the same gap, has (+2/0) unsettled at 1.23 eV; (0/−2) unsettled at 2.76 eV; (−2/−3) at 6.27 eV. That study's energy at a charge of −2 isn't plain r²SCAN's, whose self-interaction tends to spread a carrier. The trapped hole's energy is taken from its orbital, as calculated in the same structure without that carrier.", "These further numbers aren't settled. By HSE06's own states, at +2, 0, −2 and −3, (+2/0) lies 1.11 eV above the valence-band top, (0/−2) lies 3.28 eV above the valence-band top and (−2/−3) lies 4.32 eV below the conduction-band bottom."]}, "run_times": {"this_property": ["Our DFT code, r²SCAN single point (8 atoms, 100 k-points): 5 s on 4 vCPUs (AMD EPYC).", "Our DFT code, HSE06 single point with band energies (8 atoms, 4×4×4 k-mesh, bands at 1 k-point): 15 s on 16 vCPUs (AMD EPYC).", "Our DFT code, r²SCAN single point with band energies (8 atoms, 6×6×6 k-mesh, bands at 4 k-points): 6 s on 4 vCPUs (AMD EPYC).", "Our DFT code, r²SCAN DFPT Γ-point phonons, permittivity and Born charges with their ground state (8 atoms, 100 k-points, further k-points of its own for the field's response): 11 s on 16 vCPUs (AMD EPYC).", "pydefect, finite-size charge corrections, 58 runs: 1 to 5 s each on 4 vCPUs, summing to 2.3 min.", "Its runs, timed or not, include those on the perfect crystal, and the semilocal search for the defect's structures."]}}